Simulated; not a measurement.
{"material": "amorphous SiO₂/largely crystalline HfO₂ with an oxide layer of Yb", "family": "dipole layers between amorphous silica and largely crystalline hafnia", "design": {"dopant": "Yb", "codopant": null, "share": 50}, "added_cations_1e14_per_cm2": {"Yb": 7.26}, "method": "Learned potentials made this structure. NEP89 quenched the two films, and PET-MAD relaxed them, and then, with every mass set to 25 u, melted the middle of the stack at 5000 K, held it at 3200 K for 4.5 ps, cooled it to 1400 K in 9 ps and then to 100 K, and relaxed it. r²SCAN in VASP at 420 eV (PAW, Γ point, dipole correction) then relaxed it for up to 12 steps, towards 0.12 eV/Å. Atoms tagged 0 stayed where the potentials put them, and those tagged 2 moved as one body. A threshold shift is the vacuum step of a blank, which is the same stack with a layer of HfO₂, less this stack's. The learned potential is poor for open 4f shells, so it melted Lu in place of Yb, and only the DFT relaxation tells the two apart. There Yb is trivalent, with its 4f electrons held in the core, so their levels are left out of the gap. Our DFT code has no PAW file of Eu, Gd or Yb with 4f in the core, so VASP calculated these cells. The undoped ones are our DFT code's.", "check_against_measurements": "This method missed its check: for six elements, differences between mean shifts were 0.32 V off, where 0.25 was allowed and predicting no change gives 0.44. That supports a large change's direction, and not its size. The other quantities are unchecked. No measured shift was compared for Yb.", "limits": "There is no silicon channel, gate metal or fixed charge, and the layer was put at the interface by hand. The potentials have no explicit long-range electrostatics. PET-MAD's energies favour large dipoles more than r²SCAN's do, so it probably exaggerates differences between layers. The slab's free faces can set its gap. The melt's height is fixed by an assumed volume for each oxide, which the added thickness mostly repeats.", "note": "This is one small glass. Its step scatters from glass to glass by 0.6 to 1.2 V, depending on the layer, so only the mean of many is a prediction. A state's shares are of its weight inside VASP's PAW spheres, and another division would give other shares.", "zero_of_the_shifts": "The blank only adds HfO₂ to HfO₂, which should shift nothing, yet its vacuum step lies 0.26 ± 0.05 V from that of the stack with no layer, for an unknown cause. So the zero of these shifts is unsure by about that much, and those from the blank were mostly more negative than the measured ones.", "threshold_shift_of_all_cells_V": {"mean": -0.272, "standard_error": 0.088, "cells": 127, "mean_from_the_stack_with_no_layer": -0.004}, "r2SCAN": {"vacuum_step_hafnia_less_silica_eV": 0.095, "slab_gap_eV": 3.674, "highest_filled_state_shares": {"O": 0.94, "Si": 0.0, "Hf": 0.06, "Yb": 0.0}, "lowest_empty_state_shares": {"O": 0.58, "Si": 0.36, "Hf": 0.0, "Yb": 0.06}, "threshold_shift_V": -1.615, "largest_force_left_eV_per_angstrom": 0.215, "dopants": {"Yb": {"effective_coordination_number": 5.43, "oxygen_bond_angstrom": 2.224, "share_of_its_oxygens_on_Si": 0.5, "share_of_its_oxygens_on_Hf": 0.62}}, "Si_O_Si_bridges": 39, "oxygens_on_one_Si": 17, "O_O_bonds": 0}, "structure_from_the_learned_potentials": {"cell_angstrom": [10.5, 10.5, 29.0], "elements": "O Si O Si O O O Si O O Si Si O O Si Si O Si O Si O O O O O O Si O O Si Si O Si O O O O O O O O O Si O Si Si Si Si O O O O O O O O Si Si O O O O Si Si O O Si O O O O Si O O Hf O Hf O O O O O O O Hf Hf O Hf O O O O O O O O O O O Hf O Hf O O O Hf Hf O Hf O Hf O O O O Hf O O O O O Hf Hf Hf O Hf O Hf O O O O O Hf Hf O Hf Hf Hf O Hf O Hf O Yb O O Yb O O Yb O O O O Yb Yb Yb O Yb Yb O O O", "tags": "10011010111001110001011000111001110010000001100101111000100010110011111012112111111111122212211122222221211122212221212122211111222121122221112211111111111111111111", "positions_angstrom": [[2.896, 4.535, 16.838], [8.084, 5.656, 6.519], [2.458, 1.23, 7.715], [2.496, 1.868, 10.974], [4.088, 6.384, 9.895], [4.621, 7.228, 5.424], [2.341, 3.001, 9.807], [8.967, 0.831, 7.103], [3.434, 7.67, 12.162], [5.631, 8.378, 10.494], [5.439, 2.309, 11.07], [7.81, 8.662, 6.721], [7.625, 8.585, 8.354], [8.356, 6.577, 10.69], [1.847, 7.206, 12.302], [6.576, 9.248, 9.514], [8.011, 5.58, 8.148], [2.859, 3.557, 5.686], [8.404, 7.239, 6.192], [5.515, 4.794, 12.486], [5.014, 1.647, 7.162], [6.702, 7.193, 14.637], [9.636, 6.157, 14.029], [6.356, 9.006, 6.089], [0.539, 3.223, 7.884], [4.599, 8.04, 7.888], [8.565, 10.089, 11.604], [7.051, 4.75, 13.074], [8.215, 8.992, 12.678], [5.016, 5.669, 5.838], [3.93, 6.607, 8.314], [7.438, 10.216, 10.444], [1.243, 7.408, 9.168], [1.568, 5.706, 12.844], [9.648, 1.973, 6.155], [4.716, 5.544, 7.416], [1.349, 0.724, 10.467], [10.43, 6.488, 8.872], [6.643, 5.344, 5.754], [5.637, 10.237, 8.677], [2.336, 6.854, 8.072], [2.965, 3.714, 7.298], [6.07, 1.26, 8.309], [9.969, 3.939, 12.627], [4.644, 7.268, 11.131], [10.417, 3.417, 6.365], [4.815, 8.59, 6.358], [0.397, 8.588, 14.784], [9.85, 0.458, 8.398], [9.894, 9.626, 10.757], [9.035, 1.02, 12.191], [4.05, 1.408, 11.0], [1.434, 7.212, 10.741], [3.967, 4.629, 5.091], [7.546, 1.38, 7.662], [0.984, 8.976, 8.963], [3.915, 5.768, 17.127], [3.644, 0.997, 6.573], [3.87, 9.921, 6.143], [9.304, 4.615, 6.134], [6.457, 1.984, 12.226], [1.226, 3.705, 5.382], [8.887, 6.334, 9.273], [0.208, 5.006, 13.551], [8.76, 9.914, 6.316], [3.258, 1.998, 5.326], [0.276, 10.287, 9.585], [2.033, 1.771, 15.606], [6.039, 2.244, 9.559], [5.642, 6.366, 12.003], [0.602, 10.201, 14.744], [2.073, 2.758, 8.25], [2.95, 1.91, 18.136], [3.256, 8.97, 22.087], [8.779, 9.252, 17.26], [8.445, 5.262, 19.655], [1.503, 7.856, 22.372], [1.465, 7.421, 20.108], [2.442, 9.878, 19.276], [1.228, 7.716, 15.884], [0.844, 4.552, 15.002], [0.071, 2.431, 17.834], [1.45, 2.382, 20.192], [4.566, 4.606, 13.766], [3.645, 0.908, 19.772], [1.732, 3.589, 18.503], [5.03, 2.422, 20.275], [10.254, 10.443, 23.475], [8.503, 4.041, 23.901], [5.002, 4.04, 23.909], [5.332, 0.98, 17.933], [8.505, 1.235, 23.85], [1.506, 9.295, 23.899], [8.449, 7.881, 20.254], [2.958, 4.733, 19.571], [0.407, 5.217, 18.312], [10.253, 8.971, 22.086], [8.502, 9.293, 23.901], [5.003, 6.484, 23.852], [3.255, 5.19, 23.477], [10.251, 1.194, 21.891], [3.256, 10.44, 23.478], [1.5, 6.485, 23.844], [8.465, 2.294, 20.264], [1.5, 1.236, 23.848], [1.789, 8.738, 17.782], [9.989, 6.498, 19.695], [10.011, 7.685, 18.018], [6.754, 10.441, 23.478], [3.256, 3.721, 22.086], [8.502, 2.605, 22.375], [9.879, 2.08, 14.539], [6.75, 3.722, 22.088], [3.255, 1.194, 21.895], [5.004, 9.292, 23.905], [0.065, 1.294, 16.182], [6.748, 6.444, 21.896], [5.532, 0.042, 15.518], [6.751, 8.972, 22.085], [5.272, 5.345, 17.976], [10.253, 6.443, 21.891], [8.502, 7.856, 22.375], [6.752, 5.19, 23.479], [3.284, 6.574, 19.887], [8.058, 10.33, 19.104], [6.612, 1.645, 16.273], [8.448, 0.565, 16.404], [3.767, 0.963, 16.503], [1.506, 4.043, 23.901], [3.255, 6.444, 21.894], [5.007, 1.235, 23.854], [7.115, 2.761, 18.018], [8.505, 6.482, 23.845], [7.184, 4.707, 18.327], [6.676, 8.732, 19.672], [10.255, 3.719, 22.086], [5.004, 7.854, 22.376], [1.505, 2.605, 22.374], [10.254, 5.191, 23.474], [5.41, 10.265, 20.076], [6.7, 1.442, 19.643], [0.19, 10.161, 17.604], [5.003, 2.604, 22.378], [6.752, 1.196, 21.894], [7.933, 6.963, 12.922], [2.086, 2.274, 12.477], [5.049, 7.586, 20.187], [0.443, 1.08, 13.081], [4.522, 6.428, 15.8], [7.272, 3.1, 15.148], [10.156, 6.072, 16.327], [8.014, 5.409, 16.718], [3.122, 7.016, 17.893], [6.855, 8.437, 17.627], [9.384, 8.389, 15.462], [10.14, 1.216, 19.632], [8.182, 2.814, 13.231], [6.317, 5.15, 15.192], [5.037, 3.903, 11.24], [5.487, 8.434, 15.87], [2.909, 3.628, 14.813], [3.233, 9.476, 16.632], [0.97, 8.218, 13.247], [4.683, 2.58, 15.716]]}, "structure_after_r2SCAN": {"cell_angstrom": [10.5, 10.5, 29.0], "elements": "O Si O Si O O O Si O O Si Si O O Si Si O Si O Si O O O O O O Si O O Si Si O Si O O O O O O O O O Si O Si Si Si Si O O O O O O O O Si Si O O O O Si Si O O Si O O O O Si O O Hf O Hf O O O O O O O Hf Hf O Hf O O O O O O O O O O O Hf O Hf O O O Hf Hf O Hf O Hf O O O O Hf O O O O O Hf Hf Hf O Hf O Hf O O O O O Hf Hf O Hf Hf Hf O Hf O Hf O Yb O O Yb O O Yb O O O O Yb Yb Yb O Yb Yb O O O", "tags": "10011010111001110001011000111001110010000001100101111000100010110011111012112111111111122212211122222221211122212221212122211111222121122221112211111111111111111111", "positions_angstrom": [[3.033, 4.01, 16.703], [8.084, 5.656, 6.519], [2.458, 1.23, 7.715], [2.54, 1.779, 10.946], [4.135, 6.288, 9.868], [4.621, 7.228, 5.424], [2.34, 2.947, 9.815], [8.967, 0.831, 7.103], [3.485, 7.399, 12.185], [5.636, 8.272, 10.469], [5.442, 2.196, 11.039], [7.81, 8.662, 6.721], [7.625, 8.585, 8.354], [8.455, 6.284, 10.773], [1.896, 6.924, 12.22], [6.556, 9.216, 9.522], [8.011, 5.58, 8.148], [2.859, 3.557, 5.686], [8.404, 7.239, 6.192], [5.598, 4.617, 12.468], [5.014, 1.647, 7.162], [6.79, 6.837, 14.678], [9.718, 5.603, 13.904], [6.356, 9.006, 6.089], [0.539, 3.223, 7.884], [4.599, 8.04, 7.888], [8.566, 9.905, 11.628], [7.146, 4.521, 13.023], [8.219, 8.713, 12.596], [5.016, 5.669, 5.838], [3.93, 6.607, 8.314], [7.413, 10.142, 10.5], [1.243, 7.411, 9.147], [1.573, 5.371, 12.548], [9.648, 1.973, 6.155], [4.716, 5.544, 7.416], [1.318, 0.696, 10.488], [10.43, 6.488, 8.872], [6.643, 5.344, 5.754], [5.637, 10.237, 8.677], [2.336, 6.854, 8.072], [2.965, 3.714, 7.298], [6.07, 1.26, 8.309], [10.225, 3.332, 12.576], [4.716, 7.111, 11.136], [10.417, 3.417, 6.365], [4.815, 8.59, 6.358], [0.431, 8.271, 14.681], [9.85, 0.458, 8.398], [9.863, 9.526, 10.703], [9.037, 0.786, 12.31], [4.077, 1.269, 10.846], [1.524, 7.17, 10.68], [3.967, 4.629, 5.091], [7.546, 1.38, 7.662], [0.984, 8.976, 8.963], [4.02, 5.266, 16.975], [3.644, 0.997, 6.573], [3.87, 9.921, 6.143], [9.304, 4.615, 6.134], [6.433, 1.828, 12.206], [1.226, 3.705, 5.382], [8.924, 6.207, 9.315], [0.377, 4.568, 13.391], [8.76, 9.914, 6.316], [3.258, 1.998, 5.326], [0.25, 10.264, 9.591], [2.046, 1.29, 15.443], [6.097, 2.238, 9.551], [5.732, 6.194, 11.983], [0.513, 9.889, 14.572], [2.073, 2.758, 8.25], [3.065, 1.398, 17.979], [3.415, 8.344, 21.931], [8.855, 8.728, 17.163], [8.637, 4.663, 19.498], [1.662, 7.229, 22.217], [1.598, 6.87, 19.973], [2.507, 9.4, 19.146], [1.301, 7.401, 15.763], [1.099, 4.183, 14.807], [0.221, 1.916, 17.782], [1.646, 1.828, 20.058], [4.69, 4.313, 13.75], [3.797, 0.38, 19.603], [1.894, 3.063, 18.374], [5.192, 1.827, 20.138], [10.413, 9.816, 23.32], [8.662, 3.414, 23.746], [5.161, 3.413, 23.753], [5.403, 0.469, 17.784], [8.664, 0.608, 23.694], [1.665, 8.668, 23.743], [8.603, 7.276, 20.109], [3.182, 4.184, 19.392], [0.595, 4.71, 18.152], [10.412, 8.344, 21.93], [8.661, 8.666, 23.745], [5.162, 5.857, 23.696], [3.414, 4.564, 23.322], [10.41, 0.567, 21.735], [3.415, 9.813, 23.322], [1.66, 5.858, 23.688], [8.629, 1.673, 20.124], [1.659, 0.609, 23.692], [1.872, 8.217, 17.691], [10.138, 5.946, 19.543], [10.141, 7.16, 17.872], [6.913, 9.814, 23.322], [3.415, 3.094, 21.931], [8.661, 1.978, 22.22], [9.795, 1.849, 14.699], [6.909, 3.095, 21.932], [3.414, 0.567, 21.74], [5.163, 8.665, 23.749], [0.076, 0.83, 16.133], [6.907, 5.818, 21.74], [5.58, -0.428, 15.39], [6.91, 8.346, 21.93], [5.502, 4.777, 17.604], [10.412, 5.816, 21.735], [8.661, 7.229, 22.219], [6.911, 4.563, 23.324], [3.417, 6.021, 19.761], [8.185, 9.731, 18.997], [6.649, 1.149, 16.163], [8.485, 0.037, 16.324], [3.792, 0.463, 16.343], [1.665, 3.416, 23.745], [3.414, 5.817, 21.738], [5.166, 0.608, 23.698], [7.249, 2.195, 17.905], [8.664, 5.855, 23.689], [7.4, 4.137, 18.16], [6.816, 8.153, 19.574], [10.414, 3.092, 21.93], [5.163, 7.227, 22.221], [1.664, 1.978, 22.218], [10.414, 4.564, 23.319], [5.541, 9.688, 19.888], [6.862, 0.854, 19.509], [0.258, 9.652, 17.506], [5.162, 1.977, 22.222], [6.911, 0.569, 21.738], [8.052, 6.706, 13.018], [2.295, 2.147, 12.5], [5.197, 6.986, 20.031], [0.467, 1.169, 13.126], [4.534, 6.036, 15.671], [7.193, 2.727, 15.119], [10.316, 5.598, 16.187], [8.244, 4.91, 16.601], [3.239, 6.496, 17.789], [6.955, 7.908, 17.535], [9.431, 7.914, 15.306], [10.34, 0.621, 19.511], [8.162, 2.567, 13.258], [6.392, 4.832, 15.224], [5.03, 3.778, 11.221], [5.479, 8.019, 15.864], [3.073, 3.124, 14.643], [3.329, 8.974, 16.546], [0.962, 7.831, 13.179], [4.709, 2.027, 15.533]]}, "run_times": ["melt and quench of 2 cells with the learned potential PET-MAD, 64 runs (164 atoms): 2,050 to 5,884 s each on 4 vCPUs (AMD EPYC, Intel Xeon).", "r²SCAN relaxation in VASP, 128 runs (164 atoms): 921 to 14,231 s each on 16 vCPUs (AMD EPYC, Intel Xeon).", "HSE06 single point in VASP, 4 runs (164 atoms): 1,206 to 1,840 s each on 16 vCPUs (AMD EPYC)."]}